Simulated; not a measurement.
{"formula": "Mg2Te3O8", "space_group": "C2/c", "property": "spin–orbit splittings at the band edges", "method": {"name": "r²SCAN with spin–orbit coupling", "program": "dft", "known_error": "In our tests on 11 semiconductors with no atom heavier than tellurium, r²SCAN's split-off energies were typically 5% under the measured ones (in Carrier and Wei, arXiv:cond-mat/0403409), while its gaps are usually too narrow, and its spin splittings have had only one test against measurement (Sakano et al., arXiv:1205.3005)."}, "notes": ["The bands, and so the gap, were made self-consistent with spin–orbit coupling, with no atom moved.", "The crystal has an inversion, which with time reversal keeps every level twofold, so no band's spins are split.", "Coordinates of k are in the reciprocal axes of the conventional cell.", "The remaining notes are on the crystal's structure and ground state.", "The gap in r²SCAN is typically 20 to 30% too narrow, by our tests."], "values": {"r²SCAN_gap_without_the_coupling_eV": 3.93, "r²SCAN_gap_with_the_coupling_eV": 3.91, "valence_top_at": "zone-boundary point k = (0.5, 0.5, −0.5)", "conduction_bottom_at": "zone-boundary point k = (1, 0, 0)", "valence_spin_splitting_meV": 0, "valence_spin_splitting_coefficient_α_eV_Å": 0, "conduction_spin_splitting_meV": 0, "conduction_spin_splitting_coefficient_α_eV_Å": 0}, "structure": {"cell": {"a": 12.64, "b": 5.232, "c": 11.616, "beta": 98.52}, "sites": [["Mg", "8f", 0.2322, 0.1917, 0.3528], ["Te", "4e", 0, 0.8405, 0.25], ["Te", "8f", 0.1366, 0.1881, 0.0568], ["O", "8f", 0.0804, 0.0659, 0.3528], ["O", "8f", 0.1143, 0.1334, 0.636], ["O", "8f", 0.2005, 0.3544, 0.1926], ["O", "8f", 0.2369, 0.4916, 0.9733]], "relaxed_in": "r²SCAN", "starting_structure": "a calculated one from the Materials Project"}, "ground_state": {"method": "r²SCAN", "program": "dft", "energy_above_hull_meV_per_atom": 0, "magnetic_order": "none"}, "notes_on_the_results": {"notes": ["Without the coupling, neither edge is a threefold level that lies clear of the other bands, so no split-off energy is given."]}, "run_times": {"this_property": ["r²SCAN+SOC single point with band energies (26 atoms, 24 k-points, with a search for the band edges over many further k-points): 27 s on 16 vCPUs (AMD EPYC)."]}}